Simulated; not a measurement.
{"formula": "Na4Ac3ScS8", "space_group": "R-3m", "property": "electric field gradients and quadrupole couplings", "method": {"name": "r²SCAN+rVV10", "program": "dft", "known_error": "In our tests on 74 crystals, 83 quadrupole couplings of various elements lay typically 10% from the measured ones, and within 25% four times in five, though small ones can be far off."}, "notes": ["The gradients are for atoms at rest. Vzz is the tensor's principal value of largest size. A coupling is the size of eQVzz/h, for the isotope's tabulated quadrupole moment Q (Stone, IAEA, INDC(NDS)-0833, 2021). A site's number counts its element's sites in the structure's order.", "We haven't compared a gradient at Ac with measurement, so the known error doesn't cover it.", "The values leave out spin–orbit coupling.", "The remaining notes are on the crystal's structure and ground state.", "The gap in r²SCAN+rVV10 is typically 20 to 30% too narrow, by our tests."], "structure": {"cell": {"a": 8.406, "c": 19.805}, "sites": [["Na", "3a", 0, 0, 0], ["Na", "9e", 0.5, 0, 0], ["Sc", "3b", 0, 0, 0.5], ["Ac", "9d", 0.5, 0, 0.5], ["S", "6c", 0, 0, 0.2506], ["S", "18h", 0.1523, 0.8477, 0.5776]], "relaxed_in": "r²SCAN+rVV10", "starting_structure": "a calculated one from the Alexandria database"}, "values": {"sites": {"Na1": {"Vzz_1e21_V_per_m2": 0.24, "asymmetry": 0.0, "Vzz_axis": "along c", "isotope": "23Na", "quadrupole_coupling_size_MHz": 0.612, "highest_NQR_line_MHz": 0.306}, "Na2": {"Vzz_1e21_V_per_m2": -0.24, "asymmetry": 0.28, "Vzz_axis": "at 46° to its shortest bond (to S)", "isotope": "23Na", "quadrupole_coupling_size_MHz": 0.599, "highest_NQR_line_MHz": 0.303}, "Sc": {"Vzz_1e21_V_per_m2": 0.178, "asymmetry": 0.0, "isotope": "45Sc", "quadrupole_coupling_size_MHz": 0.946, "highest_NQR_line_MHz": 0.203}, "Ac": {"Vzz_1e21_V_per_m2": 17.7, "asymmetry": 0.44}, "S1": {"Vzz_1e21_V_per_m2": 0.91, "asymmetry": 0.0, "isotope": "33S", "quadrupole_coupling_size_MHz": 1.52, "highest_NQR_line_MHz": 0.762}, "S2": {"Vzz_1e21_V_per_m2": 4.14, "asymmetry": 0.11, "isotope": "33S", "quadrupole_coupling_size_MHz": 6.94, "highest_NQR_line_MHz": 3.48}}}, "ground_state": {"method": "r²SCAN+rVV10", "program": "dft", "energy_above_hull_meV_per_atom": 57, "magnetic_order": "none"}, "run_times": {"this_property": ["r²SCAN+rVV10 single point with electric field gradients (16 atoms, 98 k-points): 60 s on 4 vCPUs (Intel Xeon)."]}}